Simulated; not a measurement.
{"formula": "ScPdGa5", "space_group": "P4/mmm", "property": "plasma frequency and Fermi velocity", "method": {"name": "r²SCAN", "program": "The DFT code and BoltzTraP2 26.3.1", "known_error": "In our tests on 28 metals, its plasma frequencies missed the measured ones by 13% in the median and were mostly too high, most of all in the magnets Fe and FeSn, at 1.7 and 2.6 times the measured."}, "notes": ["BoltzTraP2 interpolated the bands from 396 irreducible k-points. The sums over the Fermi surface are at 300 K, without spin–orbit coupling. The plasma frequency is Drude's, unscreened. All electrons are taken to have one mean free path λ, which isn't calculated. Correlations that make electrons heavier are left out."], "structure": {"cell": {"a": 4.263, "c": 6.612}, "sites": [["Sc", "1a", 0, 0, 0], ["Pd", "1b", 0, 0, 0.5], ["Ga", "1c", 0.5, 0.5, 0], ["Ga", "4i", 0, 0.5, 0.2878]], "relaxed_in": "r²SCAN", "starting_structure": "a calculated one from the Alexandria database"}, "values": {"plasma_frequency_eV": 5.97, "rms_fermi_velocity_1e5_m_per_s": 8.79, "resistivity_times_mean_free_path_1e-16_ohm_m2": 12.6, "lowest_plasma_frequency_eV": 4.11, "highest_plasma_frequency_eV": 6.71, "resistivity_times_mean_free_path_along_best_axis_1e-16_ohm_m2": 10.2, "resistivity_times_mean_free_path_along_worst_axis_1e-16_ohm_m2": 24.5}, "ground_state": {"method": "r²SCAN", "program": "dft", "energy_above_hull_meV_per_atom": 0, "magnetic_order": "none"}, "notes_on_the_results": {"notes": ["The plasma frequency is 6.71 eV in the ab plane and 4.11 along c, with a root mean square of 5.97. On their own k-mesh, these sums have 0.30 states per eV and atom at the Fermi level.", "The resistivity times λ is 10.2 × 10⁻¹⁶ Ω m² in the ab plane and 24.5 along c, with a harmonic mean of 12.6."]}, "run_times": {"this_property": ["r²SCAN single point with band energies, 2 runs (7 atoms, 384 k-points): 10 s (bands at 168 k-points) and 11 s (bands at 75 k-points) on 4 vCPUs (AMD EPYC).", "r²SCAN single point with band energies, 3 runs (7 atoms, 384 k-points): from 7 s to 9 s (both of those: bands at 320 k-points) on 16 vCPUs (AMD EPYC), summing to 24 s.", "BoltzTraP2, band interpolation and Boltzmann transport, 3 runs (7 atoms, 4 bands): from 13 s (75 irreducible k-points) to 15 s (396 irreducible k-points) on 4 vCPUs (AMD EPYC), summing to 41 s.", "Together these used 11 vCPU-minutes."]}}